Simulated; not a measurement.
{"formula": "RbAuBr3", "space_group": "C2/m", "property": "effective masses", "method": {"name": "r²SCAN+rVV10 without spin–orbit coupling or phonons, as the bare bands' conductivity masses, averaged over each edge's carriers at 300 K", "program": "The DFT code and BoltzTraP2 26.3.1", "known_error": "We have no test on the edges of a gap that may lie between d levels, whose masses depend strongly on the functional."}, "notes": ["A carrier's mass is the harmonic mean over directions.", "The distance to the next band is the least at one k-point, among the states within 0.1 eV of the edge.", "Spin–orbit coupling on its heavy atoms can change the masses markedly.", "Values are capped at 50 mₑ. A heavier mass is only rough, and the interpolation's noise can make it far too light.", "Coordinates of k are in the reciprocal axes of the conventional cell."], "caution": "Some of these results are doubtful; see the notes after them.", "values": {"electron_mass_mₑ": 0.19, "electron_masses_by_direction_mₑ": {"along c": 0.085, "along b": 0.25, "normal to the bc plane": "over 50"}, "electron_density_of_states_mass_mₑ": 0.99, "effective_density_of_conduction_states_at_300_K_per_cm3": 2.5e+19, "conduction_bottom_at": "near k = (0, 0.5, 0)", "distance_to_the_next_conduction_band_eV": 3.05, "hole_mass_mₑ": 0.32, "hole_masses_by_direction_mₑ": {"along b": 0.18, "at 7° from c": 0.32, "at 7° from the normal to the bc plane": 1.4}, "hole_density_of_states_mass_mₑ": 0.76, "effective_density_of_valence_states_at_300_K_per_cm3": 1.7e+19, "valence_top_at": "near k = (0.44, 0, −0.4)", "distance_to_the_next_valence_band_eV": 0.74}, "structure": {"cell": {"a": 12.751, "b": 7.342, "c": 8.022, "beta": 120.32}, "sites": [["Rb", "4i", 0.2656, 0, 0.7676], ["Au", "2a", 0, 0, 0], ["Au", "2d", 0, 0.5, 0.5], ["Br", "4i", 0.279, 0, 0.3467], ["Br", "8j", 0.0308, 0.2382, 0.8082]], "relaxed_in": "r²SCAN+rVV10", "starting_structure": "a measured one from the Crystallography Open Database"}, "ground_state": {"method": "r²SCAN+rVV10", "program": "dft", "energy_above_hull_meV_per_atom": 0, "magnetic_order": "none"}, "notes_on_the_results": {"notes": ["Electrons, whose edge lies at a point near k = (0, 0.5, 0): 0.085 mₑ along c, 0.25 along b and 430 normal to the bc plane, with a harmonic mean of 0.19. Their density-of-states mass, with all bands and valleys, is 0.99 mₑ. At the edge's own wavevector, the next band lies 3.33 eV higher. Among the states within 0.1 eV of the edge, that vertical distance falls to about 3.05 eV.", "The gap of these bands, 0.43 eV, is well under HSE06's with spin–orbit coupling, 0.75, so a light band's mass is probably too light.", "The remaining notes are on the crystal's structure and ground state.", "In r²SCAN+rVV10, a gap as narrow as this crystal's is often half the real one, or less."]}, "run_times": {"this_property": ["r²SCAN+rVV10 single point with band energies, 6 runs (10 atoms, 72 k-points): from 8 s (bands at 55 k-points) to 21 s (bands at 320 k-points) on 16 vCPUs (AMD EPYC), summing to 96 s.", "r²SCAN+rVV10 single point with band energies (10 atoms, 72 k-points, bands at 1 k-point): 8 s on 4 vCPUs (AMD EPYC).", "BoltzTraP2, band interpolation and Boltzmann transport (10 atoms, 2 bands, 754 irreducible k-points): 34 s on 4 vCPUs (AMD EPYC).", "Together these used 28 vCPU-minutes."]}}